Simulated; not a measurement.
{"formula": "WMoS4", "space_group": "P-3m1", "property": "electric field gradients and quadrupole couplings", "method": {"name": "r²SCAN+rVV10", "program": "dft", "known_error": "In our tests on 74 crystals, 83 quadrupole couplings of various elements lay typically 10% from the measured ones, and within 25% four times in five, though small ones can be far off."}, "notes": ["The gradients are for atoms at rest. Vzz is the tensor's principal value of largest size. A coupling is the size of eQVzz/h, for the isotope's tabulated quadrupole moment Q (Stone, IAEA, INDC(NDS)-0833, 2021). A site's number counts its element's sites in the structure's order.", "Spin–orbit coupling is left out, which can move the gradients at and beside W. In our tests it moved some heavy elements' by next to nothing, and Bi's in Bi₂Se₃ by over half.", "We haven't compared a gradient at W with measurement, so the known error doesn't cover it."], "caution": "The crystal's structure or ground state is in some doubt; see the notes after the results.", "values": {"sites": {"W": {"Vzz_1e21_V_per_m2": -17.7, "asymmetry": 0.0}, "Mo": {"Vzz_1e21_V_per_m2": -7.8, "asymmetry": 0.0, "isotope": "95Mo", "quadrupole_coupling_size_MHz": 4.15, "highest_NQR_line_MHz": 1.25}, "S1": {"Vzz_1e21_V_per_m2": -5.52, "asymmetry": 0.0, "Vzz_axis": "along c", "isotope": "33S", "quadrupole_coupling_size_MHz": 9.26, "highest_NQR_line_MHz": 4.63}, "S2": {"Vzz_1e21_V_per_m2": -5.49, "asymmetry": 0.0, "Vzz_axis": "along c", "isotope": "33S", "quadrupole_coupling_size_MHz": 9.21, "highest_NQR_line_MHz": 4.61}, "S3": {"Vzz_1e21_V_per_m2": -4.69, "asymmetry": 0.0, "Vzz_axis": "along c", "isotope": "33S", "quadrupole_coupling_size_MHz": 7.87, "highest_NQR_line_MHz": 3.93}, "S4": {"Vzz_1e21_V_per_m2": -4.71, "asymmetry": 0.0, "Vzz_axis": "along c", "isotope": "33S", "quadrupole_coupling_size_MHz": 7.91, "highest_NQR_line_MHz": 3.95}}}, "structure": {"cell": {"a": 3.172, "c": 24.925}, "sites": [["W", "2d", "1/3", "2/3", 0.1253], ["Mo", "2d", "1/3", "2/3", 0.6247], ["S", "2d", "1/3", "2/3", 0.3128], ["S", "2d", "1/3", "2/3", 0.4377], ["S", "2d", "1/3", "2/3", 0.8121], ["S", "2d", "1/3", "2/3", 0.9374]], "relaxed_in": "r²SCAN+rVV10", "starting_structure": "a calculated one from the Alexandria database"}, "ground_state": {"method": "r²SCAN+rVV10", "program": "dft", "energy_above_hull_meV_per_atom": 0, "magnetic_order": "none"}, "notes_on_the_results": {"notes": ["By Löwdin's projections, S1's p orbital along the axis of Vzz holds 1.55 electrons, and the two across it 1.38 each on average; S2's p orbital along the axis of Vzz holds 1.55 electrons, and the two across it 1.38 each on average; S4's p orbital along the axis of Vzz holds 1.55 electrons, and the two across it 1.40 each on average. These counts move charge from anions to cations, so they compare only between sites with like neighbours, and to about 0.03 electron. In our tests an imbalance of under 0.2 electron followed the gradient poorly.", "The remaining notes are on the crystal's structure and ground state.", "The crystal's relaxation moved far from the starting structure.", "At its size, the gap in r²SCAN+rVV10 is typically 20 to 40% too narrow, by our tests, and can be under half the real one."]}, "run_times": {"this_property": ["r²SCAN+rVV10 single point with electric field gradients (12 atoms, 225 k-points): 11 s on 4 vCPUs (AMD EPYC).", "r²SCAN+rVV10 single point (12 atoms, 225 k-points): 13 s on 4 vCPUs (AMD EPYC).", "Together these used 96 vCPU-seconds."]}}